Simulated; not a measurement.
{"formula": "Mg3ZnIn12", "space_group": "P4/mmm", "property": "orbital make-up of the electronic states", "method": {"name": "r²SCAN, with Löwdin's projections of the states", "program": "our DFT code", "known_error": "In our tests on 61 crystals, our DFT code and VASP agreed within 0.05 eV on a centre and 1 point on a share nine times in ten, but another choice of orbitals often changes a share by 10 to 60% of itself, and typically moves a centre by 0.1 eV, or by 0.3 for an early metal's d and 0.7 for a metal's p."}, "notes": ["Our DFT code projects the states on free atoms' orbitals, made orthogonal by Löwdin's method, and our own script averages over energy, so counts and shares are approximate.", "A shell's centre is the mean energy of the middle 80% of its filled states, over all its element's atoms, and its marks are the means around their 10% and 90% points. Its count includes its share of the bonds, so a formally empty shell has one too.", "In our tests against measurement (in arXiv:1505.05245 and arXiv:2007.11150), r²SCAN put the d states of Zn and Cd 1.6 to 3.2 eV too high.", "Energies are from the Fermi level, and states are counted down to −17 eV. A shell may have gaps between its marks, so its centre is a mean and needn't be a level. Weight in a distant band can pull a mark far out, and the centre too.", "Densities of states are of both spins, and are converged to about 5%, except beside narrow peaks and in dips. Those at the Fermi level are averaged over about 0.1 eV, so beside a steep edge they take in its tail.", "The rest of the states lies in shells that aren't named, such as most elements' outer s, or in no orbital, as between the atoms. Most metals' empty p shells aren't projected on, so their neighbours' counts and shares take in part of that weight.", "These states are calculated without spin–orbit coupling, which would split In 5p."], "values": {"filled_shells": {"Zn 3d": {"electrons_per_atom": 10.0, "centre_eV": -7.47, "lower_mark_eV": -7.6, "upper_mark_eV": -7.3}, "In 5s": {"electrons_per_atom": 1.3, "centre_eV": -4.9, "lower_mark_eV": -8.7, "upper_mark_eV": -1.0}, "In 5p": {"electrons_per_atom": 2.1, "centre_eV": -3.52, "lower_mark_eV": -7.7, "upper_mark_eV": -0.6}}, "states_at_the_fermi_level_per_eV_per_atom": 0.35, "mean_states_per_eV_per_atom_in_ranges_from_the_fermi_level": {"−1.5 to 0 eV": 0.39, "−0.3 to 0 eV": null, "0 to 0.3 eV": 0.36, "0 to 1.5 eV": 0.42}, "shares_at_the_fermi_level_percent": {"In 5p": 61, "In 5s": 24, "the rest": 15}, "states_at_the_fermi_level_per_eV_per_atom_of_its_element": {"Zn 3d": 0.006, "In 5s": 0.11, "In 5p": 0.29}}, "structure": {"cell": {"a": 4.596, "c": 18.226}, "sites": [["Mg", "1a", 0, 0, 0], ["Mg", "2g", 0, 0, 0.2517], ["Zn", "1b", 0, 0, 0.5], ["In", "1c", 0.5, 0.5, 0], ["In", "1d", 0.5, 0.5, 0.5], ["In", "2h", 0.5, 0.5, 0.2513], ["In", "4i", 0, 0.5, 0.1259], ["In", "4i", 0, 0.5, 0.3783]], "relaxed_in": "r²SCAN", "starting_structure": "a calculated one from the Alexandria database"}, "ground_state": {"method": "r²SCAN", "program": "our DFT code", "energy_above_hull_meV_per_atom": 48, "magnetic_order": "none"}, "notes_on_the_results": {"notes": ["No value is given for the mean density of states from −0.3 to 0 eV, since the k-mesh may be too coarse for it.", "Within 1.5 eV of the Fermi level the density of states, per eV and atom and averaged over about 0.1 eV, is highest (0.47) at +0.80 eV. Within 1.5 eV of the Fermi level it is lowest (0.35) at the Fermi level."]}, "run_times": {"this_property": ["Our DFT code, r²SCAN single point with density of states (16 atoms, 192 k-points, 784-point k-mesh for the density of states): 23 s on 16 vCPUs (AMD EPYC)."]}}